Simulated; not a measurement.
{"formula": "Cs2HgPu3O12", "space_group": "C2/m", "property": "refractive index and optical absorption", "method": {"name": "r²SCAN by independent particles, moved to HSE06's gap, without excitons, local fields, phonons or spin–orbit coupling", "program": "dft", "known_error": "We have no test on magnets, and in our tests on 54 other crystals with direct gaps over 1.2 eV, it missed the refractive index measured below the gap by 3% on average."}, "notes": ["Spin–orbit coupling, which is left out, splits a partly filled f shell, and may change the gap and this spectrum markedly.", "The onsets share the error of HSE06's gap. We have no test on such magnets, and in our tests on four magnetic dioxides of actinides HSE06 missed the measured gap by 0.3 eV on average.", "Coordinates of k are in the reciprocal axes of the conventional cell.", "The remaining notes are on the crystal's structure and ground state.", "A partly filled 5f shell has several states in r²SCAN, and a calculation can end in one that is up to 0.1 eV per atom above the lowest, with another gap and another ranking of the magnetic orders. An order of the 5f electrons can distort a crystal far more here than it really does: in our tests it strained a cubic one by 3.5%.", "r²SCAN puts the filled 5f levels of plutonium too high and the empty ones too low, so the real gap may be much wider than r²SCAN's, as it was by 1.5 to 2 eV in our tests of three dioxides.", "With spin–orbit coupling a gap in r²SCAN is usually too narrow, so it needn't be nearer the real one than the gap without.", "r²SCAN can choose the wrong magnetic order, or give one to a crystal that really has none."], "caution": "Some of these results are doubtful; see the notes after them.", "structure": {"cell": {"a": 12.722, "b": 7.979, "c": 7.596, "beta": 122.16}, "sites": [["Cs", "4i", 0.3928, 0, 0.6357], ["Hg", "2a", 0, 0, 0], ["Pu", "2c", 0, 0, 0.5], ["Pu", "4e", 0.25, 0.25, 0], ["O", "4i", 0.1039, 0, 0.4083], ["O", "4i", 0.3067, 0, 0.0248], ["O", "8j", 0.1059, 0.211, 0.7127], ["O", "8j", 0.1496, 0.1954, 0.1081]], "relaxed_in": "r²SCAN", "starting_structure": "a calculated one from the Alexandria database"}, "values": {"refractive_index_at_long_wavelengths": 2.2, "electronic_permittivity": 4.82, "refractive_index_at_589_nm": 2.36, "refractive_index_at_589_nm_by_polarisation": {"at 20° from c": 2.3, "at 8° from b": 2.36, "at 53° from a": 2.41}, "birefringence_at_long_wavelengths": 0.061, "birefringence_at_589_nm": 0.116, "abbe_number": null, "onset_of_direct_absorption_at_1_per_μm_eV": 2.62, "onset_above_band_gap_eV": 0.23, "onset_of_direct_absorption_at_10_per_μm_eV": 3.41, "direct_absorption_at_589_nm_per_μm": 0, "efficiency_of_an_ideal_solar_cell_0.5_μm_thick_by_direct_absorption_percent": 9.1}, "ground_state": {"method": "r²SCAN", "program": "dft", "energy_above_hull_meV_per_atom": 46, "magnetic_order": "ferrimagnetic", "kind_of_order_is_decided_in_this_method": false}, "notes_on_the_results": {"notes": ["Every transition is moved up by 1.46 eV, which makes the least direct gap 2.61 eV, as in HSE06. The band gap in HSE06 is 2.39 eV, and without phonons nothing is absorbed between the two.", "The transition across r²SCAN's least direct gap, at a point near k = (0.02, 0.21, −0.48), is forbidden or nearly so: its Kane energy 2|p|²/m is under 0.01 eV. No transition at that point up to 3.0 eV higher has a mean Kane energy of 1 eV.", "Some polarisation reaches 1 per μm at 2.61 eV, and at 2.84 eV all of them do, a spread of 0.23 eV. The first polarisation lies at 57° from c and the last at 38° from b, 80° apart.", "Up to 10 eV, the mean ε₂, smoothed by 0.1 eV, has peaks of 4.8 at 3.7 eV and 4.3 at 6.5 eV.", "The mean index rises by 0.2201 from 656 to 486 nm, for an Abbe number of 6.2, which doesn't count, since the crystal absorbs at or near those wavelengths.", "Sunlight (AM1.5G) offers 7.6 mA/cm² above the band gap of 2.39 eV, of which a film 500 nm thick on a mirror, with no reflection at its front, absorbs 4.8 by direct transitions. With only the radiative loss of a perfect absorber with that gap, a film's efficiency would be 9.1%. That is as uncertain as the absorption near the edge.", "The shift exceeds the gap that it corrects, so the strength of the absorption near the edge is uncertain. Where that absorption is strong, the index is uncertain too, even at long wavelengths. In a magnet one shift for all transitions is crude, and those within an ion's own shell, which colour many such crystals, are missing. With Pu, spin–orbit coupling could lower the edge by anything from almost nothing to about 1.2 eV, and no value from this spectrum is corrected for that. If p, d or f levels of Hg and Pu form a band edge, spin–orbit coupling mixes them, which can brighten a weak or forbidden transition, though not one that parity forbids, and can shrink the spread between polarisations. r²SCAN misplaces the f levels of Pu, so the transitions from or to them are unreliable.", "The remaining notes are on the crystal's structure and ground state.", "The crystal's relaxation began in space group R-3m with 18 atoms in the primitive cell, and didn't keep that symmetry.", "The ground state's moments on plutonium are the spins alone, without the orbital moments that spin–orbit coupling brings. The real moments on plutonium, and their order, may be quite different, or they may vanish.", "The magnetic order is undecided, since the lowest states are too close to rank with confidence.", "The gap depends on the order: in r²SCAN and on the same k-points, another state, with opposed spins and no net moment, has a gap that is 0.14 eV wider."]}, "run_times": {"this_property": ["HSE06 single point with band energies, 2 runs (18 atoms, 3×3×3 k-mesh, bands at 9 k-points, spin-polarised): 35 to 83 min each on 16 vCPUs (Intel Xeon).", "PBEsol+U single point, 2 runs (18 atoms, 12 k-points, spin-polarised): 44 s to 8.0 min each on 4 vCPUs (Intel Xeon).", "PBEsol+U search for the lowest filling of the orbitals (18 atoms, 12 k-points, spin-polarised, light settings): 10 min on 4 vCPUs (Intel Xeon).", "r²SCAN single point with independent-particle optics, 2 runs (18 atoms, 5×5×5 k-mesh, spin-polarised): 4.0 min (1 k-point for the optics, 61 empty bands) and 28 min (101 empty bands, k·p interpolation between the k-points) on 16 vCPUs.", "Together these used 41 vCPU-hours."]}}